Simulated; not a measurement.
{"property": "capture of carriers at a defect's level", "host": "Hf₀.₅Zr₀.₅O₂ in hafnia's polar orthorhombic form, with Hf and Zr in alternate (001) planes", "formula": "HfZrO4", "space_group": "Pc", "defect": "Au on a site of Hf", "symbol": "Au_Hf", "level": "(-3/-4)", "series": ["Capture at the levels of Au_Hf in Hf₀.₅Zr₀.₅O₂ in hafnia's polar orthorhombic form, with Hf and Zr in alternate (001) planes", "Capture at the (-3/-4) level of Au_Hf in Hf₀.₅Zr₀.₅O₂ in hafnia's polar orthorhombic form, with Hf and Zr in alternate (001) planes, alone and with a neighbouring defect", "Capture at the (-3/-4) level of defects on a site of Hf in Hf₀.₅Zr₀.₅O₂ in hafnia's polar orthorhombic form, with Hf and Zr in alternate (001) planes", "Capture at the (-3/-4) level of Au on a cation's site, in several hosts"], "method": "Every value is calculated by DFT, and not measured, in our plane-wave PAW DFT code. Each is under its method's name: the screened hybrid HSE06; DD-r²SCAN, which is r²SCAN with a share of 1/ε∞ = 0.205 of unscreened exact exchange; the middle-range hybrid HISS; or plain r²SCAN, whose gap is too narrow. The cell has 144 sites, on r²SCAN's lattice, with one mean-value k-point and smooth cutoffs centred on 510 eV (HSE06 and HISS) and 540 eV (DD-r²SCAN and r²SCAN). Each charge's start came from a search of many sites, shapes and spins in r²SCAN and HSE06. HSE06 relaxed those starts. To find two states that a downhill path joins, one charge's structure is then given the other charge and relaxed. Each method relaxed both states at those spins, and followed each along the line through the minima, with closed shells kept unpolarised. Lower electronic states were searched for at both minima's structures, and not at the other points. The points take a looser SCF tolerance than the default, which moved a test's energy by under 0.2 meV. Where the carrier leaves its orbital on the defect, the difference of the two curves is extended as a straight line. Levels have Kumagai and Oba's correction (Phys. Rev. B 89, 195205), and count from that method's own band edges. The ions beyond the cell are added, as a second vibration that a point charge displaces, to the relaxation energies, Huang–Rhys factors, light, barriers and cross-sections. Cross-sections follow Alkauskas, Yan and Van de Walle (Phys. Rev. B 90, 075202), on each method's anharmonic curves. All take HSE06's electron–phonon coupling with the bands within 26 meV of the edge, uncorrected for the cell's charge, and a point charge's Sommerfeld factor at HSE06's harmonic mean mass. That analysis is by our own code. There is no spin–orbit coupling, dispersion term, vibrational entropy or narrowing of the gap by vibrations.", "lab_check": {"result": "This kind missed most of the marks that were set before it was compared with measurements. Only its levels passed. The figures are HSE06's, mostly for Si, Ge and GaN, and no gate oxide or silicon nitride was checked.", "levels": "Passed in HSE06 and DD-r²SCAN, and missed in the other two. 55 of 57 were found, and missed by 0.13 eV on average (10% of the gap), and by up to 0.67. DD-r²SCAN's missed by 0.13, HISS's by 0.18 and r²SCAN's by 0.28. Differences within a host missed by 0.14 eV, which is 90% of their mean size, though those over 0.2 eV had the right sign in 93% of pairs. The only three in oxides (Ga₂O₃ and ZnO) were all about 0.4 eV too shallow (34 to 71% of their depth). HSE06's gaps of GaN and AlN are 8% too narrow, and the other hybrids' 5 to 16% too wide. Oxides' gaps may be further off.", "relaxation_energies": "Missed. 20 were too large by 0.17 eV on average (53% of the measured mean), as an offset and not a factor, and the other hybrids' were larger still. In GaN about 0.07 eV of that comes from how the measured ones are defined. Changes within a host were good to 28%, and those over 0.1 eV had the right sign in 96% of pairs. Ten phonon energies were 37% too low, largely as they leave out the ions beyond the cell.", "light": "Missed. All 16 energies were too low, by 0.45 eV on average (17%; DD-r²SCAN's missed by 12% and HISS's by 11%) and by up to 1.3 in ZnO, though changes over 0.2 eV within a host all had the right sign. Ten widths in GaN were within 11% on average, but their order was unreliable.", "cross_sections": "Missed badly. 30 of 44 got a value. The 16 that release under three times their relaxation energy were off by a median factor of 10, and by up to 10⁵. The other 14 were off by a median factor of about 6,000, and by up to 10¹⁰ or more, nearly all too low, as were all 7 at attractive centres.", "barriers": "Missed. The cross-sections' own had a value for only 11, which missed by 0.02 eV on average, or as much as their size. Of the 16 classical barriers on the curves, 8 were under 0.1 eV, and the rest were 0.12 to 2.3 eV. So a high barrier or a small cross-section here doesn't show that the real capture is slow."}, "known_error": "A random sample, of 69 levels of 25 defects, was repeated in HSE06 in a cell about twice as large, at one k-point. In gaps over 2 eV the levels moved by 0.3% of the gap on average, the relaxation energies by 1.5% of their mean and the barriers by 5% of theirs. In narrower gaps those were 1.3%, 7% and 27%, the last mostly in a few cases. Cross-sections typically moved under twofold, but at worst by over 10⁵ (in Ge). By the later, fuller set of those repeats, about one in nine distances between the minima, and one in seven Huang–Rhys factors, moved by 10% or more. Searching 26 crossings in all coordinates changed their barriers by about 20% of their mean, and lowered 5 by over 0.1 eV. In a small cell, VASP's HSE06 repeated 172 sums of the two relaxation energies to 0.3% of their mean in the wider gaps, and to 0.5% in the narrower. In one more it ended in another electronic state, and was 55% higher. A barrier that rests on an extended curve is rough. Searching 47 defects again, with three times the random moves, found a state that was over 0.1 eV lower at 5 of their 154 stable charges (3%), all in oxides.", "definitions": "Q is the mass-weighted distance along the straight line from the higher charge's minimum (x = 0) to the lower's (x = 1). A charge's relaxation energy is its energy at the other's structure above its own minimum. Its phonon energy is from the cell's curvature along Q about that minimum, and its Huang–Rhys factor counts the phonons in its relaxation. A barrier on the curves is the least classical energy at which the two states meet, with the carrier at its band's edge. Tunnelling or a crossing off the line can make a real activation energy far lower, and a repulsive centre's field adds to it. Marcus's is (released − λ)²/4λ, for the mean relaxation energy λ, where the two are within twofold. A capture is inverted if it releases more than the final charge's relaxation energy. Light's energies are vertical ones, between the level and that band's edge. They're given where they lie in the gap and both charges keep the carrier on the defect, and don't show that it glows. A width is at half height, for a Gaussian. It takes one vibration along the line for all those in the cell, and so is narrower than they would give wherever soft and stiff ones both take part. A cross-section is for direct capture by many phonons alone, into one final structure, and is the coefficient over √(3kT/m), with the density-of-states mass. It leaves out capture through excited or hydrogen-like states, other vibrations, Auger capture and light, so a real one can be far larger. The carrier is taken to be in its band, though many oxides trap holes by themselves. A host's atom between the sites, with an empty site beside it, has sometimes just swung aside by about 1 Å, with its bonds whole. A small v is a vacancy.", "notes_with_values_in_HSE06_unless_they_name_another_method": ["In this host HSE06 traps a hole with no defect, about 0.35 eV from its band's edge. So a defect binds one only by as much as its level is deeper than that.", "Some of these results are doubtful; see the notes after them."], "band_gap_eV": {"HSE06": 5.62, "DD-r²SCAN": 6.33, "HISS": 6.49, "r²SCAN": 4.47}, "level_above_valence_band_eV": {"HSE06": 5.26, "DD-r²SCAN": 5.62, "HISS": 6.05, "r²SCAN": 4.33}, "distance_between_the_minima_u½Å": {"HSE06": 7.83, "DD-r²SCAN": 8.05, "HISS": 6.33, "r²SCAN": 8.72}, "longest_move_of_an_atom_Å": {"HSE06": 0.58, "DD-r²SCAN": 0.58, "HISS": 0.58, "r²SCAN": 0.56}, "part_of_each_relaxation_energy_from_ions_beyond_the_cell_eV": 0.29, "states": [{"charge": -3, "net_spin_μB": 0, "structure_in_HSE06": "One Au lies between the sites, with 3 O at 2.02 to 2.47 Å and 1 Zr at 2.85 Å. A 7-fold site of Hf is empty, 1.06 Å from the Au. Of the host's other atoms, these have drawn together: O–Hf from 3.44 to 2.88 Å and Zr–O from 3.23 to 2.51 Å.", "relaxation_energy_eV": {"HSE06": 1.5, "DD-r²SCAN": 1.57, "HISS": 1.7, "r²SCAN": 1.4}, "phonon_energy_meV": {"HSE06": 14, "DD-r²SCAN": 14, "HISS": 21, "r²SCAN": 12}, "Huang_Rhys_factor": {"HSE06": 90.0, "DD-r²SCAN": 95.0, "HISS": 72.0, "r²SCAN": 94.0}}, {"charge": -4, "net_spin_μB": 1, "structure_in_HSE06": "One O lies between the sites, with 2 Zr at 2.05 to 2.06 Å, 1 Hf at 2.25 Å, 3 O at 2.41 to 2.53 Å and 1 Au at 2.42 Å. One Au lies between the sites, with 5 O at 2.26 to 2.83 Å, 1 Zr at 2.87 Å and 1 Hf at 2.89 Å. A 7-fold site of Hf is empty, 2.98 Å from the O and 1.08 Å from the Au. A 3-fold site of O is empty, 1.11 Å from the O and 1.36 Å from the Au. The two empty sites are 2.13 Å apart. Those two atoms are 2.42 Å apart.", "relaxation_is_a_rough_one_from_an_extended_curve_in": "HSE06, DD-r²SCAN, HISS and r²SCAN", "relaxation_energy_eV": {"HSE06": 1.54, "DD-r²SCAN": 1.67, "HISS": 1.6, "r²SCAN": 1.65}, "phonon_energy_meV": {"HSE06": 18, "DD-r²SCAN": 18, "HISS": 21, "r²SCAN": 17}, "Huang_Rhys_factor": {"HSE06": 72.0, "DD-r²SCAN": 79.0, "HISS": 65.0, "r²SCAN": 86.0}}], "electron_capture": {"reaction": "Au_Hf(-3) + e⁻ → Au_Hf(-4)", "centre": "repulsive", "energy_released_eV": {"HSE06": 0.36, "DD-r²SCAN": 0.71, "HISS": 0.44, "r²SCAN": 0.14}, "barrier_rests_on_an_extended_curve_in": "DD-r²SCAN, HISS and r²SCAN", "Marcus's_barrier_eV": {"HSE06": 0.22, "DD-r²SCAN": 0.13, "HISS": 0.22, "r²SCAN": 0.31}, "absorbed_light_that_frees_the_carrier_eV": {"HSE06": 1.86, "DD-r²SCAN": 2.28, "HISS": 2.14, "r²SCAN": 1.54}, "doubts_on_the_cross_section": "A point charge overstates the repulsion of so heavy or weakly screened a carrier.", "direct_multiphonon_cross_section_at_300_K_cm²": {"HSE06": 2.5e-23, "DD-r²SCAN": 1.8e-21, "HISS": 2.5e-23, "r²SCAN": "under 1e-24"}, "its_range_among_the_hybrids_in_decades": 1.9, "in_HSE06": {"coupling_eV_per_u½Å": 0.021, "coupling_taken_at": "Au_Hf(-4)", "Sommerfeld_factor_at_300_K": 1.6e-05, "coefficient_at_300_K_cm³_per_s": 2.1e-16, "cross_section_cm²": {"150 K": "under 1e-24", "450 K": 2.1e-21}, "its_activation_energy_near_300_K_eV": 0.33}}, "hole_capture": {"reaction": "Au_Hf(-4) + h⁺ → Au_Hf(-3)", "centre": "attractive", "energy_released_eV": {"HSE06": 5.26, "DD-r²SCAN": 5.62, "HISS": 6.05, "r²SCAN": 4.33}, "barrier_on_the_curves_eV": {"HSE06": "over 2.5", "DD-r²SCAN": "over 2.5", "HISS": "over 2.5", "r²SCAN": "over 2.5"}, "Marcus's_barrier_eV": {"HSE06": 2.3, "DD-r²SCAN": 2.46, "HISS": "over 2.5", "r²SCAN": 1.29}, "emitted_light_eV": {"HSE06": 3.76, "DD-r²SCAN": 4.05, "HISS": 4.35, "r²SCAN": 2.93}, "its_width_at_0_K_eV": {"HSE06": 0.45, "DD-r²SCAN": 0.46, "HISS": 0.48, "r²SCAN": 0.44}, "doubts_on_the_cross_section": "In HSE06 the capture releases over three times its relaxation energy, where one vibration gives far too little, and other routes usually take over. An attractive centre often captures much faster through its hydrogen-like states.", "direct_multiphonon_cross_section_at_300_K_cm²": {"HSE06": "under 1e-24", "DD-r²SCAN": "under 1e-24", "HISS": "under 1e-24", "r²SCAN": "under 1e-24"}, "in_HSE06": {"coupling_eV_per_u½Å": 0.0088, "coupling_taken_at": "Au_Hf(-4)", "Sommerfeld_factor_at_300_K": 36.0}}, "agreement_between_methods": {"the_level_lies": {"in the gap's upper half": "HSE06, DD-r²SCAN, HISS and r²SCAN"}, "the_lower_barrier_on_the_curves_is": {"the electron's": "HSE06, DD-r²SCAN, HISS and r²SCAN"}, "the_electron's_capture_is": {"not inverted": "HSE06, DD-r²SCAN, HISS and r²SCAN"}, "the_hole's_capture_is": {"inverted": "HSE06, DD-r²SCAN, HISS and r²SCAN"}, "range_of_λ_among_the_hybrids_as_percent_of_its_mean": 8}, "atoms_in_HSE06": {"orbital_that_takes_the_carrier": "By Löwdin's projections at x = 0.4 and one k-point, which can make like atoms differ, it has 21% on Au1 (mostly s), 19% on Zr1 (mostly d), 7% on Hf1 (mostly d), 7% on O2 (mostly p) and 5% on Zr2 (mostly d), and 7% on the half of the atoms that is furthest from the defect.", "bonds_and_near_distances_that_change_most_Å_from_-3_to_-4": ["O2–Hf2 2.884 → 2.253", "Hf1–Au1 3.274 → 2.891", "O2–Au1 2.050 → 2.420", "Zr4–O1 2.512 → 2.753", "O1–Au1 2.016 → 2.255", "Zr3–O6 3.191 → 2.973"], "columns": "atom | place at x = 0, in Å from the defect's middle | move to x = 1, in Å | moments at x = 0 and 1, in μB | Bader charges likewise", "nearest_atoms": ["Au1 | -0.06 -0.49 0.20 | 0.46 0.07 0.06 | 0.00 0.31 | 0.47 0.07", "O1 | -1.17 -1.05 -1.38 | 0.05 -0.11 0.15 | 0.00 0.04 | -1.25 -1.29", "O2 | 0.54 -0.43 2.16 | -0.17 0.20 0.51 | 0.00 0.11 | -1.23 -1.29", "O3 | -1.49 1.52 1.13 | 0.00 -0.02 -0.03 | 0.00 0.00 | -1.32 -1.33", "O4 | 1.38 1.92 1.16 | -0.03 0.04 0.00 | 0.00 0.02 | -1.34 -1.34", "O5 | 1.31 2.00 -1.58 | 0.00 -0.04 0.00 | 0.00 0.00 | -1.35 -1.36", "O6 | 1.99 -0.65 -1.17 | -0.01 -0.13 -0.20 | 0.00 0.09 | -1.30 -1.27", "O7 | -1.67 1.67 -1.57 | -0.01 -0.03 -0.01 | 0.00 0.00 | -1.32 -1.32", "Zr1 | -0.32 -2.25 2.43 | 0.02 0.10 0.01 | 0.00 0.11 | 2.68 2.63", "Hf1 | 2.69 -2.21 -0.22 | -0.04 0.02 0.07 | 0.00 0.05 | 2.74 2.71", "Zr2 | 2.36 0.53 2.37 | -0.10 -0.01 0.01 | 0.00 0.07 | 2.71 2.65", "Zr3 | -0.28 -2.19 -2.82 | 0.00 0.04 0.07 | 0.00 0.01 | 2.72 2.71", "Zr4 | -2.81 0.39 -2.63 | -0.06 0.03 -0.03 | 0.00 0.00 | 2.74 2.73", "Hf2 | 0.09 0.46 4.87 | 0.01 -0.03 -0.06 | 0.00 0.02 | 2.77 2.76"]}, "curves_in_HSE06": {"columns": "x | Q in u½Å | the cell's energy in eV above its own minimum, of Au_Hf(-3) | of Au_Hf(-4). Brackets mark a point that the curve leaves out, as one charge's electrons are changing their state there or before it, and a dash one that wasn't obtained.", "points": ["-1.14 | -8.91 | 2.614 | (3.295)", "-0.87 | -6.78 | 1.420 | (2.118)", "-0.60 | -4.69 | 0.630 | (1.346)", "-0.33 | -2.60 | 0.177 | (0.908)", "0.00 | 0.00 | 0.000 | (0.744)", "0.20 | 1.57 | 0.053 | (0.747)", "0.40 | 3.13 | 0.198 | 0.558", "0.60 | 4.70 | 0.428 | 0.294", "0.80 | 6.26 | 0.755 | 0.085", "1.00 | 7.83 | 1.213 | 0.000", "1.27 | 9.92 | 2.129 | 0.205", "1.44 | 11.29 | 3.015 | 0.642", "1.62 | 12.70 | 4.255 | 1.451", "1.79 | 13.99 | 5.836 | 2.663"]}, "host_crystal": {"primitive_cell_Å": ["0.0000 5.0511 0.0000", "-0.0077 0.0000 5.0781", "5.2654 0.0000 -0.0080"], "supercell_matrix": [[-2, 1, -1], [1, -2, -1], [-1, -2, 1]], "nearest_image_Å": 12.5, "means_over_directions_in_r²SCAN": {"optical_permittivity": 4.88, "static_permittivity": 23.6, "mean_longitudinal_optical_phonon_meV": 83}, "masses_of_one_band_and_valley_in_HSE06": {"electron": {"density_of_states": 1.8, "harmonic_mean": 1.8}, "hole": {"density_of_states": 2.5, "harmonic_mean": 1.7}}}, "notes_on_the_results": {"notes_with_values_in_HSE06_unless_they_name_another_method": ["In Au_Hf(-3), Au has left its site.", "In Au_Hf(-4), Au has left its site.", "Au_Hf(-4) is never the lowest charge (a negative U), by at least 0.78 eV: -3 and -5 are equal at 4.48 eV from the valence band's edge.", "In HISS the carrier changes its orbital on the defect between the minima. The curves keep to one orbital, so barriers beyond that change are less sure."]}, "run_times": ["HSE06 relaxation and search for lower electronic states in our DFT code, 3 runs (144 atoms): 29 to 33 s each on one H100.", "HSE06 in our DFT code: both charges' relaxations, the points of both curves, and the searches for lower electronic states (144 atoms): 222 s on one H100.", "HSE06 relaxation of the perfect supercell, and band edges in the primitive cell, in our DFT code (144 atoms): 24 s on one H200.", "HSE06 electron–phonon couplings with the band edges in our DFT code (144 atoms): 101 s on one H100.", "DD-r²SCAN in our DFT code: both charges' relaxations, the points of both curves, and the searches for lower electronic states (144 atoms): 295 s on one H100.", "DD-r²SCAN relaxation of the perfect supercell, and band edges in the primitive cell, in our DFT code (144 atoms): 24 s on one H200.", "HISS in our DFT code: both charges' relaxations, the points of both curves, and the searches for lower electronic states (144 atoms): 430 s on one H100.", "HISS relaxation of the perfect supercell, and band edges in the primitive cell, in our DFT code (144 atoms): 34 s on one H200.", "r²SCAN in our DFT code: both charges' relaxations, the points of both curves, and the searches for lower electronic states (144 atoms): 1,198 s on 32 vCPUs (AMD EPYC 9755).", "r²SCAN relaxation of the perfect supercell, and band edges in the primitive cell, in our DFT code (144 atoms): 17 s on 32 vCPUs (AMD EPYC)."]}